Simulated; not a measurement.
{"step": "Ni(acac)2* → Ni(acac)* + acac*", "covered_by": "H*, 18 in the cell, or 11.0 a nm²", "abbreviations": {"acac": "acetylacetonate, C5H7O2"}, "face": "NiAl(110)", "about": "Part of a network of reactions for the thermal atomic layer deposition of NiAl on itself. The slab was cut from the crystal at rev-vdW-DF2's lattice (a = 2.881 Å), and is 6.2 Å thick, with its lowest 50% of atoms held and Al and Ni outermost. In rev-vdW-DF2 it had the lowest surface energy of 8 endings of 5 low-index faces that aren't polar, each in its smallest cell, at chemical potentials midway between those of the film's equilibria with its two neighbouring solids. In rev-vdW-DF2's tests of this slab with Cl, CO and an adatom, a finer k-mesh than the energies' moved an energy of adsorption by up to 0.02 eV (1.2%), a wider cell (where the site was the same) by 0.01 eV (1.1%), and more held layers by 0.04 eV (2.9%), where the percentages are of those energies' mean size.", "method": "Plane-wave PAW DFT in our DFT code. rev-vdW-DF2 made the structures and vibrations, from starts that learned potentials proposed, and r²SCAN+rVV10, optB88-vdW and RPBE are single points on those structures. optB88-vdW is close kin to rev-vdW-DF2, so their agreement shows little. RPBE has no dispersion, so it binds large fragments too weakly, to the slab and to each other. A star marks what is adsorbed. Energies are electronic, with no zero-point energy unless they say so. PET-MAD ran with D3 dispersion. The slab is Al56Ni56, with its lowest 56 atoms held, in a cell of 1.64 nm² by 25 Å, with a dipole correction. Its k-mesh is 2×2 shifted for structures and 3×3 for energies, which are extrapolated from a Gaussian smearing of 0.2 eV. Each energy had a search for lower electronic states. rev-vdW-DF2's also tested for a magnet, and the other methods have spin only where it found one. In a bond or a structure the slab's atoms are marked (s) and the layer's (l), and z is from the slab's highest atom under the layer alone. Atoms count as bonded within 1.22 times the sum of their covalent radii plus 0.1 Å, and hollows of different stacking aren't told apart. Wavenumbers are with the slab held still, so by the reduced mass the stretch of a bond to one of its atoms is too low, by up to about half where that atom is much the lighter. The layer is held still too, so the stretch of a heavy atom's bond to one of its light atoms can be several times too low. The layer's copies are spectators, and whatever the equation names is added to them. Every structure has that same count, which stay whole on the slab but are arranged anew, and its energy is taken against the layer alone, as its own search arranged it, which needn't be the lowest way. What is added can squeeze the spectators into the rest of a small cell, which can cost more than on a wide face at this coverage. Only a metal atom that is added, bare or in a complex, may bond to spectators, and not if one of its ligands is their like. Any other bond to one counts as another species, and so as another step. Whether such a layer would form, or last at a process's temperature, isn't tested here. Each reactant and product is at its lowest found, in a cell of its own with the whole layer. But Ni(acac)2* was sought by landing the free molecule, so a lower form may lie behind a barrier. A path may pass through such a form, and the values still count from the given one.", "the_layer_alone_in_rev-vdW-DF2": {"copies_by_their_bonds": {"H to 1 Al and 2 Ni": 13, "H to 1 Al and 1 Ni": 3, "H to 2 Al and 1 Ni": 2}}, "search": "The learned potential PET-MAD began 32 scans, tried tops in 112 further arrangements of the spectators, and refined the lowest. DFT tried 2 of its lowest paths, and a lower one may exist. Moves between sites, of the spectators too, are taken to be faster than the step.", "known_errors": ["Against 15 barriers of small molecules on Ru, Rh, Ir and NiAl, derived from measurements (three are those of functionals that match molecular beams, one of them RPBE), the mean absolute error was 0.41 eV (46% of the mean size) in rev-vdW-DF2, 0.50 (55%) in r²SCAN+rVV10, 0.35 (39%) in optB88-vdW and 0.16 (18%) in RPBE. On average rev-vdW-DF2 put the 7 from the gas 0.56 eV (77%) too low, the 5 splittings on the surface 0.29 eV (31%) too low and the 3 recombinations 0.28 eV (22%) too high. In rev-vdW-DF2, 29 differences between them of over 0.2 eV (0.87 on average) were 58% off, and 86% had the right sign. So rev-vdW-DF2 missed our pass mark (0.2 eV and 25%, with differences under 50% off and 85% right in sign). RPBE met it. Trends between faces are barely tested. No measured case had a halogen, a precursor or a large ligand, or was on Mo or a silicide.", "In all 26 whole reactions that were checked against tabulated enthalpies (of metal halides, carbonyls and RuO₄), all four methods put the way from the gaseous precursor to the film too far uphill, by a mean 1.6 to 1.9 eV a molecule (47% to 57% of the mean size). Their spread doesn't show this error, and how it's shared among the steps is unknown.", "That check is of clean faces. Among spectators only two values were checked, water's binding among O on Ru and CO's barrier to burning among O on Rh (with 0.44 of a layer, against the measured 0.5), and the mean absolute error was 0.18 eV (20% of the mean size) in rev-vdW-DF2, 0.33 (37%) in r²SCAN+rVV10, 0.18 (21%) in optB88-vdW and 0.27 (30%) in RPBE. These are too few for a pass.", "A lower arrangement may exist. A fragment that is no step's reactant has seldom had such a start.", "Of 161 random states and tops on covered faces, a search twice as long from another seed found one lower by over 0.1 eV for 29 (18%), by 1.12 eV at most, and only a higher one for 25. It found one for 1 of the 2 that had none.", "In 14 random cases with no spin in the narrower cells, VASP's r²SCAN+rVV10 gave the saddles' heights over their two ends within 0.008 eV of this program's on average (1.0% of their mean size), and 0.04 eV at worst."], "outcome": "The top is a saddle that was converged on DFT's forces, with a negative curvature along its mode. DFT relaxations from its two sides gave the structures before and after it. Those could stop at 0.05 eV/Å, so either may be a shelf and no true minimum. It's the highest point of a path of several stages, not all of which DFT followed. The saddle's mode hardly changes the reacting Ni–O distance, so it's mainly another motion, such as a turn, a slide or an approach to the slab.", "top_above_the_reactants_eV": {"covered": {"rev-vdW-DF2": 0.35, "r²SCAN+rVV10": 0.84, "optB88-vdW": 0.36, "RPBE": 0.41, "range": "0.49 eV, 100% of their mean size (0.49 eV without RPBE)"}, "clean": {"rev-vdW-DF2": 0.27, "r²SCAN+rVV10": 0.33, "optB88-vdW": 0.24, "RPBE": 0.38}}, "top_above_the_free_molecule_eV": {"covered": {"rev-vdW-DF2": -1.36, "r²SCAN+rVV10": -1.3, "optB88-vdW": -1.67, "RPBE": 0.71, "range": "2.38 eV, 189% of their mean size (0.37 eV without RPBE)", "signs": "differ, but only by RPBE's"}, "clean": {"rev-vdW-DF2": -1.5, "r²SCAN+rVV10": -2.02, "optB88-vdW": -1.79, "RPBE": 0.45}}, "rise_of_the_top_from_the_clean_face_eV": {"rev-vdW-DF2": 0.14, "r²SCAN+rVV10": 0.72, "optB88-vdW": 0.12, "RPBE": 0.27, "range": "0.60 eV, 192% of their mean size (0.60 eV without RPBE)", "signs": "agree"}, "entrance": "PET-MAD pressed the molecule through the layer onto the slab and lifted it off in several ways, and DFT relaxed only the highest point of the lowest one or two, with the height of its centre held and springs that keep its bonds from stretching far, which can raise it. A point whose layer then moved by over 0.8 Å is passed over, so the easiest way in may be lower. It lay 3.7 Å from the slab, and at -0.55 eV against the free molecule in rev-vdW-DF2. So no clear barrier over the gas was seen, but the potential may hide one further in.", "rates": {"about": "By transition-state theory, at kT/h over the highest in free energy of the top and the two sides, with no tunnelling, diffusion or count of equivalent paths. Where two fragments meet, a constant is per site, and is to be multiplied by both coverages. The adsorbate's atoms vibrate harmonically on a rigid slab, with imaginary modes and those under 50 cm⁻¹ raised to that, which understates the entropy of what is loosely bound. They leave out the layer's own vibrations and the entropy of its arrangements. The products apart have no energy here, so no rise to them is counted.", "°C": [200, 300, 400], "forward": {"rev-vdW-DF2_zero_point_change_to_the_top_eV": -0.04, "rev-vdW-DF2_prefactor_over_the_top_at_300_°C_per_s": "9.3e+12", "log10_rate_constant_per_s": {"rev-vdW-DF2": [9.7, 10.3, 10.7], "r²SCAN+rVV10": [4.4, 5.9, 7.0], "optB88-vdW": [9.5, 10.2, 10.6], "RPBE": [8.9, 9.7, 10.2], "range": [5.3, 4.4, 3.7], "range_without_RPBE": [5.3, 4.4, 3.7]}}, "from_the_gas": {"about": "Of an ideal gas that is trapped at every collision, and then either leaves or takes this step, on 15 sites a nm². It assumes a free way to where the path begins, which may be a ready hole in the layer, so the real chance may be orders of magnitude lower.", "collisions_per_site_and_s_at_10_Pa": [5000.0, 4600.0, 4200.0], "log10_chance_per_collision_if_the_way_in_is_free": {"rev-vdW-DF2": [0.0, 0.0, 0.0], "r²SCAN+rVV10": [0.0, 0.0, 0.0], "optB88-vdW": [0.0, 0.0, 0.0], "RPBE": [-13.3, -11.9, -10.9], "range": [13.3, 11.9, 10.9], "range_without_RPBE": [0.0, 0.0, 0.0]}}}, "in_rev-vdW-DF2": {"apart": {"Ni(acac)2*": "Ni to 2 Al and 2 Ni; O to 1 Al (×2); Ni to a spectator's H"}, "along_the_path": {"before": {"eV_against_the_top_on_the_structures_mesh": -0.06, "parting_Ni1–O15_Å": 1.93, "bonded": "Ni to 2 Al and 2 Ni; O to 1 Al (×2); Ni to a spectator's H"}, "top": {"eV_against_the_top_on_the_structures_mesh": 0.0, "parting_Ni1–O15_Å": 1.99, "bonded": "Ni to 2 Al and 2 Ni; O to 1 Al (×2); Ni to a spectator's H"}, "after": {"eV_against_the_top_on_the_structures_mesh": -0.99, "parting_Ni1–O15_Å": 3.94, "bonded": "Ni to 2 Al and 2 Ni; O to 1 Al (×2); Ni to a spectator's H"}}, "at_the_top": {"bonds_to_the_slab_Å": {"Ni1–Al(s)": [2.38, 2.61], "Ni1–Ni(s)": [2.42, 2.63], "O7–Al(s)": [1.92], "O29–Al(s)": [1.86]}, "own_bonds_Å": {"C2–C6": 1.5, "C6–O7": 1.29, "C6–C8": 1.4, "C8–C10": 1.41, "C10–C11": 1.5, "Ni1–O15": 1.99, "C10–O15": 1.29, "C16–C20": 1.51, "Ni1–O21": 1.98, "C20–O21": 1.26, "C20–C22": 1.43, "C22–C24": 1.39, "C24–C25": 1.5, "C24–O29": 1.3}, "bader_charge_e": -1.47, "bader_charges_e": {"Ni1": 0.23, "C2": 0.01, "C6": 0.74, "O7": -1.31, "C8": -0.04, "C10": 0.74, "C11": 0.01, "O15": -1.17, "C16": 0.01, "C20": 0.84, "O21": -1.13, "C22": -0.06, "C24": 0.71, "C25": 0.01, "O29": -1.33}, "work_function_eV": {"the_layer_alone": 4.53, "with_it": 3.68}, "wavenumbers_cm-1": "30 40 49 57 61 68 76 98 110 115 126 130 136 137 154 170 179 184 194 204 211 235 253 263 274 375 386 414 431 505 523 531 533 615 621 636 643 764 782 912 916 926 929 994 997 1005 1007 1009 1010 1010 1015 1179 1196 1224 1251 1337 1338 1340 1341 1352 1382 1409 1411 1413 1416 1420 1427 1429 1438 1495 1508 1518 1576 2917 2932 2932 2946 2986 2992 2993 3009 3041 3041 3043 3045 3095 3102", "to_the_nearest_spectators_Å": ["Ni1–H(l) 1.54", "H26–H(l) 2.24", "H28–H(l) 2.33"], "structure_Å": "Ni1 0.00 0.00 1.58; C2 -0.64 3.96 3.58; H3 0.44 3.85 3.75; H4 -0.77 4.85 2.94; H5 -1.15 4.12 4.54; C6 -1.14 2.74 2.87; O7 -0.57 2.50 1.74; C8 -2.16 1.95 3.43; H9 -2.67 2.36 4.30; C10 -2.52 0.65 3.03; C11 -3.73 0.01 3.65; H12 -4.10 0.56 4.53; H13 -4.54 -0.01 2.89; H14 -3.51 -1.03 3.91; O15 -1.90 -0.07 2.16; C16 1.53 0.72 5.55; H17 0.61 1.28 5.80; H18 1.84 0.11 6.41; H19 2.32 1.46 5.35; C20 1.30 -0.09 4.30; O21 0.64 0.49 3.39; C22 1.85 -1.41 4.25; H23 2.32 -1.75 5.17; C24 1.84 -2.31 3.20; C25 2.44 -3.67 3.39; H26 3.35 -3.76 2.77; H27 2.70 -3.86 4.44; H28 1.74 -4.44 3.03; O29 1.31 -2.06 2.03; Al(s) 1.45 -1.68 0.21; Al(s) -0.79 1.63 0.04; Ni(s) 1.66 0.88 -0.26; Ni(s) -0.92 -1.08 -0.39; H(l) 1.47 0.23 1.20; H(l) 2.98 -3.52 0.57; H(l) 1.51 -5.25 0.86"}}, "notes": ["The clean face's top is no saddle.", "The two faces' tops are bound in unlike ways, so their difference includes a change of path.", "In RPBE the reactant lies above the free molecule at this structure, so barriers and rates from that state mean little there."], "doubts": ["Some of these results are doubtful; see the notes after them."], "notes_on_the_results": {"doubts": ["On a rigid slab the saddle has no imaginary mode, so its lowest one is left out of the rates."]}, "run_times": ["a search for a fragment's layers with the learned potential PET-MAD (151 atoms): 2,914 s on 16 vCPUs (AMD EPYC).", "anneals by molecular dynamics, and relaxations with a learned potential, and not DFT (130 atoms): 34 s on one shared H100.", "relaxations with a learned potential, and not DFT (130 atoms): 1 s on one shared H100.", "rev-vdW-DF2 relaxation of a slab in our DFT code, 4 runs (130 atoms): 80 to 413 s each on 16 vCPUs (AMD EPYC, Intel Xeon).", "rev-vdW-DF2 single point on a slab in our DFT code, with a search for lower electronic states, 4 runs (130 to 159 atoms): 52 to 1,575 s each on 16 vCPUs (Intel Xeon).", "a search for a fragment's poses with the learned potential PET-MAD (141 atoms): 1,424 s on 16 vCPUs (AMD EPYC).", "a search for a step's saddles with the learned potential PET-MAD, 2 runs (141 to 159 atoms): 4,302 to 4,323 s each on 16 vCPUs (AMD EPYC).", "a search for a fragment's poses among spectators with the learned potential PET-MAD (159 atoms): 2,158 s on 16 vCPUs (AMD EPYC).", "rev-vdW-DF2 search for a saddle and its ends in our DFT code, with the learned potential PET-MAD choosing the steps (159 atoms): 10,300 s on 16 vCPUs (Intel Xeon).", "r²SCAN+rVV10 single point on a slab in our DFT code, with a search for lower electronic states, 2 runs (130 to 159 atoms): 374 to 376 s each on 16 vCPUs (Intel Xeon).", "optB88-vdW single point on a slab in our DFT code, with a search for lower electronic states, 2 runs (130 to 159 atoms): 109 to 147 s each on 16 vCPUs (Intel Xeon).", "RPBE single point on a slab in our DFT code, with a search for lower electronic states, 2 runs (130 to 159 atoms): 45 to 100 s each on 16 vCPUs (AMD EPYC, Intel Xeon).", "rev-vdW-DF2 force constants of an adsorbate by finite differences in our DFT code, 5 runs (159 atoms): 1,235 to 3,771 s each on 16 vCPUs (Intel Xeon)."]}